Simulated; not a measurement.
{"title": "Selective deposition: Mo(CO)₆ [hexacarbonylmolybdenum] on a layer of the inhibitor Hacac [acetylacetone (enol)] on amorphous Al₂O₃ with 7.2 OH per nm²", "layer": {"each_molecule_binds_by": "Hacac + OH* → C₅H₇O₂* + H₂O", "molecules_in_the_full_cell": 4, "molecules_per_nm2": 3.6, "note": "The layer is taken as given here, whether or not it would form and last at a process's temperature."}, "notation": "A star marks what is bound to the surface, and an inhibitor's group is written as its formula in square brackets.", "series": [{"series": "Selective deposition: Mo(CO)₆ [hexacarbonylmolybdenum] on a layer of Hacac [acetylacetone (enol)] on each surface", "what_changes": "the surface"}, {"series": "Selective deposition: each precursor on a layer of Hacac [acetylacetone (enol)] on amorphous Al₂O₃ with 7.2 OH per nm²", "what_changes": "the precursor"}, {"series": "Selective deposition: Mo(CO)₆ [hexacarbonylmolybdenum] on a layer of each inhibitor on amorphous Al₂O₃ with 7.2 OH per nm²", "what_changes": "the inhibitor"}], "method": {"slab": "The slab was cut from a glass that the learned potential PET-MAD-S 1.6 quenched from the melt, and that r²SCAN+rVV10 relaxed to zero stress. Its lower part is held, and carries three split water molecules. That potential placed the water, and annealed the slab, and r²SCAN+rVV10 then chose among several forms. Learned potentials proposed the layer's packing. For this record DFT relaxed all but the 52 held atoms of the slab's 159 (Al₃₆C₂₀H₃₈O₆₅), in a periodic cell of 10.36 by 10.70 Å at 90° (1.11 nm²) that is 32.5 Å high. Those atoms and that height are the full layer's.", "dft": "Plane-wave PAW DFT, with a cutoff of 540 eV (around which the plane waves fade out), the Γ point alone, Gaussian smearing of 0.01 eV and a dipole correction. Each gas is one molecule in a box, at the same cutoff. Structures were converged on r²SCAN+rVV10's own forces, to 0.05 eV/Å, or at worst 0.1, unless a doubt says otherwise, by our optimiser, in which a learned potential only chooses the next point. Each energy is then a single point with a search for lower electronic states, magnetic ones included. The values in HSE06-D3(BJ), optB88-vdW, rev-vdW-DF2 and ωB97M-V are such single points on r²SCAN+rVV10's structures, and not those methods' own minima or saddles.", "search": "The structures were proposed by the potential PET-MAD (PET-MAD-S 1.6, learned from r²SCAN without spin), with D3(BJ) added. For binding, the whole precursor was dropped on the layer from up to 32 starts, and the lowest were briefly annealed with the layer. A reaction's own start counts as bound too, unless the potential's way in to it has a hump that would hinder it. A lower start behind such a hump is noted, or listed as a reaction if it binds by over 1.8 eV. Each search's energies count from the lowest, in DFT, of a few forms of the layer alone, among them any lower one that it had itself made. These reactions were searched, unless a note says otherwise: up to three sorts with the face itself, at the roomiest places that the layer leaves, and the likeliest of a few sorts of attack on the inhibitor. For each, the precursor was lowered into the layer from up to 32 starts, held with its bonds half made, and annealed. The lowest structures were climbed to saddles, or scanned along those bonds. Where the top was low, the precursor was also drawn back out by stages, to look for a higher point on its way in. DFT then converged the best path's top and its products, but didn't follow the path between them. A saddle has a negative curvature in DFT along the reacting bonds, and may have soft unstable motions besides. Where none was reached, the top is a structure that springs held, without the springs' energy, which can lie above or below the true saddle. Where the way in has a top too, the values are for the one whose free energy at 500 K is estimated to be higher, and each rate takes whichever is higher by its own method and temperature. A second learned potential also annealed some of the best structures, and its structure is used where DFT found that clearly lower. A lower pose or path, or another reaction altogether, may exist.", "states": "All of these are r²SCAN+rVV10's, unless a key names another method. An atom's number is its place in the cell, and a bonded neighbour is any atom within about 1.3 times the sum of the covalent radii, which at a saddle can be a mere contact. Energies count from the surface before the step, with any arriving gas far away. A slab's gap and edges are those of the whole thin slab at its k-points, surface states and underside included, so they aren't the material's own. The dipole is the whole cell's, and is positive where its positive end is on top. The room above a site is the mean distance to the inhibitors' nearest heavy atom from points 1.5, 3 and 4.5 Å above it, each counted up to 6 Å. Positions are those of the precursor and the atoms that hold it, with the vacuum along +z.", "rates": "Rates are by transition-state theory, from each named method's energies on r²SCAN+rVV10's structures, with a value for each temperature. The spread is the range of the methods' logarithms. rev-vdW-DF2 and optB88-vdW are close kin, so their agreement shows little. Gases are ideal, with their translation, rigid rotation, symmetry number and spin. Calculated vibrations are r²SCAN+rVV10's harmonic ones, of the whole molecule and of the surface's light atoms that it engages. A small imaginary one counts as real, and any under 50 cm⁻¹ is raised to that. Estimated vibrations come from a rule of ours, which turns a gas's rigid motions into soft vibrations and is fitted to calculated ones, so their prefactors are only typical ones. On 919 calculated states, most of them outside that fit, it misses the free energy's thermal part by 12% on average (about 13-fold in a rate at 280 °C), and by far more with bulky ligands, so it's shifted to match a like calculated state where there is one. For a bulky precursor that is bonded or reacting on an insulator's layer, that shift instead comes from fits of ours to how tightly its structure is held, made on about 4,000 calculated states. With each face left out in turn, they miss those states' thermal part by 5% on average (about threefold in a rate at 250 °C). They're less sure in the most crowded states, and at a top that is no saddle. Every site is taken to cover 0.2 nm², to match the calculated one, to ignore its neighbours and to trap each molecule that strikes it while it's empty. Desorption follows from that by detailed balance. “At once” marks a constant over kT/h, about 10¹³ s⁻¹, where this theory fails and no spread is given. A reaction's rate is how fast an unreacted site is converted for good, if that were its only reaction. A product can fall back until its by-product leaves, or until a further step uses it up, which is assumed to take a second. Only the time that a site spends unreacted is counted, so a rate can exceed that step's. The rate includes the wait for a molecule, so it can't exceed the collisions, and methods that all reach that limit may still differ on the barrier. Tunnelling, other conformers and a weakly bound molecule's free gliding are left out, so the spread isn't the whole error. These are single steps on an ideal face, and not rates of growth."}, "known_errors": ["This method's transition states missed our check against measurements: r²SCAN+rVV10 put 18 of 19, mostly of small molecules on silicon and metals, lower against the gas than experiments do, and was off by 0.38 eV on average (76% of their mean size, or 3.7 decades in a rate at 250 °C), and rev-vdW-DF2 by 0.30 eV (59%). A second check judged r²SCAN+rVV10's mean errors by pass marks that we fixed beforehand. Its measurements are mostly of small molecules, and its desorptions mostly of weakly bound ones, near 200 K. The 55 free-energy barriers to desorption from metals were 22% off, mostly too high, which passes, but is no better than guessing one value for all (rev-vdW-DF2 was 30% off, mostly too low, and misses). Without Au and Ag r²SCAN+rVV10's error is 32%, which would miss. The 31 on bare oxides and graphite were 18% off, which passes (rev-vdW-DF2 was 29% off, and misses). The 20 prefactors of desorption were 1.5 decades off, mostly too high, which only just passes, but is no better than guessing one value for all. The 16 free-energy barriers to a first reaction on metals were 26% off, mostly too low, which misses (rev-vdW-DF2 was 26% off, mostly too low, and misses). The 14 free-energy barriers to a layer's decomposition on metals were 51% off, mostly too high, which misses, and is no better than guessing one value for all (rev-vdW-DF2 was 50% off, and misses). The worst was four times too high, in a perfect layer that left its fragments no free site, and 3 more layers gave no value. The 10 chances that a precursor reacts at a collision were 4.2 decades off, too high in 8, which misses, and is no better than guessing one value for all (rev-vdW-DF2 was 4.0 decades off, too high in 8, and misses). About half of those references are our estimates from the dose that saturates a face, whereas the calculation is for its best site. The 12 chances that H₂ or CH₄ reacts at a collision with a metal were 1.6 decades off, too high in 12, which passes (rev-vdW-DF2 was 1.0 decades off, too high in 10, and passes). The 43 full layers' densities were 27% off, which misses. On metals the outcome was right for 42 of 43 molecules that react on heating, and 18 of 27 that leave whole, which misses. Another 5 of its slowest cases hadn't ended. No rate was checked for a precursor of Mo, Ru or Hf, on a native oxide, or for any precursor on a layer.", "The layer is one packing in a small periodic cell, on an ideal slab, and a missing molecule repeats in every cell. A real layer has a range of gaps, and boundaries and dirt, and can spread aside to make room. A co-reactant can also change it, as by hydrolysing a silane's remaining ligands. So these numbers don't say whether a real film grows. No barrier in a layer has been checked against a measurement.", "Forty cases on layers were searched again, from another seed and with twice the effort. In r²SCAN+rVV10, 76 bound states moved by 0.06 eV on average (5% of the binding), and three were lower by 0.2 to 0.9 eV. 126 reactions' tops moved by 0.15 eV (13% of their mean distance from the gas's level): 12 were lower by 0.2 to 1.3 eV, and 14 higher by 0.2 to 1.0. So the fastest rate at 250 °C moved over a hundredfold on 17 of 75 faces. Both searches share their potentials and their rules for sites, and can miss the same path.", "Outside the rates, energies are electronic ones, extrapolated to no smearing, with no zero-point, thermal or entropy terms and no spin–orbit coupling. They hold for this slab and coverage, and the slab's size wasn't varied for this case.", "These are calculated steps on ideal slabs, and no forecast of whether or where a film grows, even where the methods agree. A rule that we built on such steps called 22 of 50 published cases of selective deposition rightly (44%), where always saying “no selectivity” gets 25.", "The Al₂O₃ slab isn't in its lowest form. The values here count from the slab as it was prepared, unless they say otherwise."], "doubts": ["This is one patch of 1.1 nm² of one glass, whose sites differ from each other and from other patches'."], "on_the_full_layer": {"the_layer_alone": {"room_above_the_roomiest_site_Å": 2.6, "gap_eV": {"r²SCAN+rVV10": 2.84, "HSE06-D3(BJ)": 3.72}, "band_edges_from_the_vacuum_eV": {"r²SCAN+rVV10": {"highest_filled": -4.69, "lowest_empty": -1.85}, "HSE06-D3(BJ)": {"highest_filled": -5.14, "lowest_empty": -1.42}}, "dipole_e_Å": 0.87}, "binding": {"value": {"quantity": "adsorption energy of the whole precursor, which is negative where it binds", "eV": {"r²SCAN+rVV10": -0.49, "HSE06-D3(BJ)": -0.5, "optB88-vdW": -0.67, "rev-vdW-DF2": -0.36, "ωB97M-V": -0.53}, "agreement": "The slab's 5 methods with dispersion agree on the sign, and span 0.31 eV, or 63% of r²SCAN+rVV10's value."}, "held_by": "no bond or hydrogen bond, going by distances", "shortest_distances_Å": {"its O to the face's H": 2.35}, "height_of_its_Mo_above_the_undisturbed_layer's_highest_heavy_atom_Å": 1.6, "bader_charge_of_the_bound_molecule_e": -0.03}, "reactions": [{"sort": "loss of its CO to the gas", "equation": "Mo(CO)₆ → Mo(CO)₅* + CO", "outcome": "DFT converged a saddle.", "doubts": ["Its by-product was started where a simple model of dispersion holds it well, so it may bind more strongly elsewhere on the surface.", "Some of these results are doubtful; see the notes after them."], "values": [{"quantity": "energy of the saddle, from the layer and the gas apart", "eV": {"r²SCAN+rVV10": 1.54, "HSE06-D3(BJ)": 1.58, "optB88-vdW": 1.18, "rev-vdW-DF2": 1.59, "ωB97M-V": 1.39}, "agreement": "The slab's 5 methods with dispersion agree on the sign, and span 0.41 eV, or 27% of r²SCAN+rVV10's value."}, {"quantity": "barrier, from the bound precursor to the saddle", "eV": {"r²SCAN+rVV10": 2.03, "HSE06-D3(BJ)": 2.08, "optB88-vdW": 1.85, "rev-vdW-DF2": 1.96, "ωB97M-V": 1.92}, "agreement": "The slab's 5 methods with dispersion span 0.23 eV, or 11% of r²SCAN+rVV10's value."}, {"quantity": "reaction energy with all the products on the surface, from the layer and the gas apart", "eV": {"r²SCAN+rVV10": 1.16, "HSE06-D3(BJ)": 1.12, "optB88-vdW": 0.8, "rev-vdW-DF2": 1.22, "ωB97M-V": 0.89}, "agreement": "The slab's 5 methods with dispersion agree on the sign, and span 0.42 eV, or 36% of r²SCAN+rVV10's value."}, {"quantity": "reaction energy with its last product in the gas, from the layer and the gas apart", "eV": {"r²SCAN+rVV10": 1.33, "HSE06-D3(BJ)": 1.3, "optB88-vdW": 1.03, "rev-vdW-DF2": 1.37, "ωB97M-V": 1.08}, "agreement": "The slab's 5 methods with dispersion agree on the sign, and span 0.34 eV, or 26% of r²SCAN+rVV10's value."}], "states": [{"state": "the reaction's top", "energy_eV": 1.54, "lengths_Å": {"Mo160–O99": 2.73, "Mo160–C161": 2.85}, "height_of_its_Mo_above_the_undisturbed_layer's_highest_heavy_atom_Å": 0.8, "other_changes_among_the_surface's_own_bonds": "Al74–O76 and Al83–O99 parted", "bonded_neighbours_Å": {"O99": "H100 0.96, Al74 1.75", "Mo160": "C171 1.93, C165 2.04, C169 2.05, C167 2.05, C163 2.05", "C161": "O162 1.13"}, "bader_charges_e": {"O99": -1.4, "Mo160": 1.47, "C161": 1.14}, "gap_eV": {"r²SCAN+rVV10": 2.52, "HSE06-D3(BJ)": 3.23}, "dipole_e_Å": -0.15}, {"state": "the products on the surface", "energy_eV": 1.16, "lengths_Å": {"Mo160–O99": 2.35, "Mo160–C161": 4.97}, "height_of_its_Mo_above_the_undisturbed_layer's_highest_heavy_atom_Å": 0.3, "other_changes_among_the_surface's_own_bonds": "Al74–O76 and Al83–O99 parted", "bonded_neighbours_Å": {"O99": "H100 0.96, Al74 1.77, Mo160 2.35", "Mo160": "C171 1.95, C163 2.03, C167 2.03, C165 2.05, C169 2.05, O99 2.35", "C161": "O162 1.13"}, "bader_charges_e": {"O99": -1.4, "Mo160": 1.48, "C161": 1.21}, "gap_eV": {"r²SCAN+rVV10": 2.52, "HSE06-D3(BJ)": 3.24}, "dipole_e_Å": -0.22}, {"state": "the surface without what leaves", "energy_eV": 1.33, "lengths_Å": {"Mo160–O99": 2.35}, "height_of_its_Mo_above_the_undisturbed_layer's_highest_heavy_atom_Å": 0.3, "other_changes_among_the_surface's_own_bonds": "Al74–O76 and Al83–O99 parted", "bonded_neighbours_Å": {"O99": "H100 0.96, Al74 1.77, Mo160 2.35", "Mo160": "C171 1.95, C163 2.03, C167 2.03, C165 2.04, C169 2.05, O99 2.35"}, "bader_charges_e": {"O99": -1.4, "Mo160": 1.48}, "gap_eV": {"r²SCAN+rVV10": 2.51, "HSE06-D3(BJ)": 3.24}, "dipole_e_Å": -0.25}], "notes_on_the_results": {"doubts": ["Its saddle wasn't followed down to the reactants and the products.", "The search drew one of the face's own O atoms 2.3 Å up, and the energies include that. No barrier to that was calculated.", "The search drew one of the face's own O atoms 2.3 Å up in the products, and the energies include that. No barrier to that was calculated."]}}, {"sort": "an attack at a lone pair of the inhibitor's O", "equation": "[C₅H₇O₂]* + Mo(CO)₆ → [C₅H₇O₂]Mo(CO)₅* + CO", "outcome": "DFT converged a saddle, which in the learned potential leads from the whole precursor to the products. On the way in between the inhibitors, the potential found no hump that lay above both its own top of the reaction and a level 1.1 eV under the gas.", "doubts": ["Its by-product was started where a simple model of dispersion holds it well, so it may bind more strongly elsewhere on the surface."], "values": [{"quantity": "energy of the saddle, from the layer and the gas apart", "eV": {"r²SCAN+rVV10": 0.78, "HSE06-D3(BJ)": 0.79, "optB88-vdW": 0.51, "rev-vdW-DF2": 0.86, "ωB97M-V": 0.71}, "agreement": "The slab's 5 methods with dispersion agree on the sign, and span 0.35 eV, or 45% of r²SCAN+rVV10's value."}, {"quantity": "barrier, from the bound precursor to the saddle", "eV": {"r²SCAN+rVV10": 1.27, "HSE06-D3(BJ)": 1.29, "optB88-vdW": 1.18, "rev-vdW-DF2": 1.23, "ωB97M-V": 1.23}, "agreement": "The slab's 5 methods with dispersion span 0.11 eV, or 9% of r²SCAN+rVV10's value."}, {"quantity": "reaction energy with all the products on the surface, from the layer and the gas apart", "eV": {"r²SCAN+rVV10": 0.3, "HSE06-D3(BJ)": 0.31, "optB88-vdW": 0.08, "rev-vdW-DF2": 0.44, "ωB97M-V": 0.18}, "agreement": "The slab's 5 methods with dispersion agree on the sign, and span 0.36 eV, or 120% of r²SCAN+rVV10's value."}, {"quantity": "reaction energy with its last product in the gas, from the layer and the gas apart", "eV": {"r²SCAN+rVV10": 0.43, "HSE06-D3(BJ)": 0.44, "optB88-vdW": 0.25, "rev-vdW-DF2": 0.54, "ωB97M-V": 0.31}, "agreement": "The slab's 5 methods with dispersion agree on the sign, and span 0.29 eV, or 67% of r²SCAN+rVV10's value."}], "states": [{"state": "the reaction's top", "energy_eV": 0.78, "lengths_Å": {"Mo160–O120": 2.85, "Mo160–C161": 2.94}, "height_of_its_Mo_above_the_undisturbed_layer's_highest_heavy_atom_Å": 1.1, "bonded_neighbours_Å": {"O120": "C119 1.25", "Mo160": "C171 1.93, C169 2.03, C165 2.04, C167 2.05, C163 2.06", "C161": "O162 1.13"}, "bader_charges_e": {"O120": -1.22, "Mo160": 1.46, "C161": 1.16}, "gap_eV": {"r²SCAN+rVV10": 2.5, "HSE06-D3(BJ)": 3.27}, "dipole_e_Å": 0.15}, {"state": "the products on the surface", "energy_eV": 0.3, "lengths_Å": {"Mo160–O120": 2.3, "Mo160–C161": 5.74}, "height_of_its_Mo_above_the_undisturbed_layer's_highest_heavy_atom_Å": 0.6, "bonded_neighbours_Å": {"O120": "C119 1.27, Mo160 2.30", "Mo160": "C171 1.95, C169 2.02, C165 2.04, C167 2.05, C163 2.05, O120 2.30", "C161": "O162 1.13"}, "bader_charges_e": {"O120": -1.25, "Mo160": 1.5, "C161": 1.22}, "gap_eV": {"r²SCAN+rVV10": 2.65, "HSE06-D3(BJ)": 3.38}, "dipole_e_Å": 0.04}, {"state": "the surface without what leaves", "energy_eV": 0.43, "lengths_Å": {"Mo160–O120": 2.3}, "height_of_its_Mo_above_the_undisturbed_layer's_highest_heavy_atom_Å": 0.6, "bonded_neighbours_Å": {"O120": "C119 1.27, Mo160 2.30", "Mo160": "C171 1.95, C169 2.02, C165 2.04, C167 2.05, C163 2.06, O120 2.30"}, "bader_charges_e": {"O120": -1.25, "Mo160": 1.5}, "gap_eV": {"r²SCAN+rVV10": 2.66, "HSE06-D3(BJ)": 3.39}, "dipole_e_Å": 0.05}], "positions_Å": {"the reaction's top": "C119 3.37 8.98 20.09; O120 3.49 10.18 19.74; Mo160 4.32 12.30 21.46; C161 1.49 11.52 21.18; O162 0.64 10.92 21.62; C163 3.42 12.18 23.30; O164 2.98 12.16 24.36; C165 3.36 14.06 21.11; O166 3.00 15.15 21.02; C167 5.62 10.84 22.05; O168 6.45 10.17 22.47; C169 5.21 12.42 19.63; O170 5.71 12.51 18.61; C171 5.63 13.48 22.23; O172 6.42 14.20 22.68"}}], "rates": {"celsius": [150, 250, 350], "gas_pressure_Pa": 10, "log10_collisions_with_a_site_per_second": [4.2, 4.2, 4.1], "the_whole_molecule": {"vibrations": "estimated", "entropy_of_adsorption_J_per_mol_K_at_250_C_and_1_bar": -162, "desorption": {"log10_prefactor_per_second_at_250_C": 16.4, "arrhenius_activation_energy_eV_at_250_C": {"r²SCAN+rVV10": 0.37, "optB88-vdW": 0.55, "HSE06-D3(BJ)": 0.39, "ωB97M-V": 0.42}, "log10_rate_constant_per_second": {"r²SCAN+rVV10": [12.0, 12.8, "at once"], "rev-vdW-DF2": ["at once", "at once", "at once"], "optB88-vdW": [9.8, 11.1, 11.9], "HSE06-D3(BJ)": [11.8, 12.7, "at once"], "ωB97M-V": [11.5, 12.4, 13.0]}}, "log10_share_of_sites_taken_if_it_did_not_react": {"r²SCAN+rVV10": [-7.8, -8.7, -9.3], "rev-vdW-DF2": [-9.2, -9.9, -10.3], "optB88-vdW": [-5.6, -6.9, -7.8], "HSE06-D3(BJ)": [-7.6, -8.5, -9.2], "ωB97M-V": [-7.3, -8.3, -8.9], "spread": [3.6, 3.0, 2.5]}}, "reactions": [{"equation": "Mo(CO)₆ → Mo(CO)₅* + CO", "vibrations": "estimated", "over_its_transition_state_from_the_bound_molecule": {"log10_prefactor_per_second_at_250_C": 12.0, "log10_rate_constant_per_second": {"r²SCAN+rVV10": [-11.9, -7.4, -4.3], "rev-vdW-DF2": [-11.1, -6.7, -3.7], "optB88-vdW": [-9.8, -5.6, -2.8], "HSE06-D3(BJ)": [-12.5, -7.8, -4.6], "ωB97M-V": [-10.7, -6.3, -3.4], "spread": [2.7, 2.2, 1.8]}}, "log10_rate_per_site_per_second_if_it_were_the_only_reaction": {"r²SCAN+rVV10": [-19.7, -16.1, -13.5], "rev-vdW-DF2": [-20.3, -16.5, -13.9], "optB88-vdW": [-15.4, -12.6, -10.6], "HSE06-D3(BJ)": [-20.1, -16.4, -13.8], "ωB97M-V": [-17.9, -14.6, -12.3], "spread": [4.9, 3.9, 3.3]}}, {"equation": "[C₅H₇O₂]* + Mo(CO)₆ → [C₅H₇O₂]Mo(CO)₅* + CO, where the inhibitor's group is in square brackets", "vibrations": "calculated and estimated", "over_its_transition_state_from_the_bound_molecule": {"log10_prefactor_per_second_at_250_C": 12.9, "arrhenius_activation_energy_eV_at_250_C": {"r²SCAN+rVV10": 1.25, "rev-vdW-DF2": 1.21, "optB88-vdW": 1.16, "HSE06-D3(BJ)": 1.28, "ωB97M-V": 1.22}, "log10_rate_constant_per_second": {"r²SCAN+rVV10": [-2.0, 0.9, 2.8], "rev-vdW-DF2": [-1.5, 1.2, 3.1], "optB88-vdW": [-1.0, 1.7, 3.5], "HSE06-D3(BJ)": [-2.3, 0.6, 2.6], "ωB97M-V": [-1.6, 1.2, 3.1], "spread": [1.3, 1.1, 0.9]}}, "log10_reverse_rate_constant_per_second": {"r²SCAN+rVV10": [7.4, 8.4, 9.1], "rev-vdW-DF2": [8.0, 8.9, 9.6], "optB88-vdW": [7.8, 8.8, 9.4], "HSE06-D3(BJ)": [7.3, 8.4, 9.1], "ωB97M-V": [6.7, 7.9, 8.7], "spread": [1.3, 1.0, 0.9]}, "desorption_of_its_by_product": "at once", "log10_chance_that_a_colliding_molecule_reacts_before_it_leaves": {"r²SCAN+rVV10": [-13.9, -12.0, -10.6], "rev-vdW-DF2": [-14.9, -12.8, -11.3], "optB88-vdW": [-10.8, -9.4, -8.4], "HSE06-D3(BJ)": [-14.1, -12.1, -10.7], "ωB97M-V": [-13.1, -11.3, -10.0], "spread": [4.1, 3.4, 2.9]}, "log10_rate_per_site_per_second_if_it_were_the_only_reaction": {"r²SCAN+rVV10": [-9.7, -7.8, -6.5], "rev-vdW-DF2": [-10.7, -8.6, -7.2], "optB88-vdW": [-6.6, -5.3, -4.3], "HSE06-D3(BJ)": [-9.9, -7.9, -6.6], "ωB97M-V": [-8.9, -7.1, -5.9], "spread": [4.1, 3.3, 2.9]}}]}}, "on_the_layer_with_one_molecule_missing": {"the_layer_alone": {"room_above_the_roomiest_site_Å": 3.0, "gap_eV": {"r²SCAN+rVV10": 3.04, "HSE06-D3(BJ)": 4.13}, "band_edges_from_the_vacuum_eV": {"r²SCAN+rVV10": {"highest_filled": -4.82, "lowest_empty": -1.78}, "HSE06-D3(BJ)": {"highest_filled": -5.51, "lowest_empty": -1.37}}, "dipole_e_Å": 0.96}, "binding": {"value": {"quantity": "adsorption energy of the whole precursor, which is negative where it binds", "eV": {"r²SCAN+rVV10": -0.5, "HSE06-D3(BJ)": -0.53, "optB88-vdW": -0.65, "rev-vdW-DF2": -0.38, "ωB97M-V": -0.54}, "agreement": "The slab's 5 methods with dispersion agree on the sign, and span 0.27 eV, or 54% of r²SCAN+rVV10's value."}, "held_by": "hydrogen bonding of its O to the face's H", "shortest_distances_Å": {"its O to the face's H": 2.14}, "height_of_its_Mo_above_the_undisturbed_layer's_highest_heavy_atom_Å": 1.4, "bader_charge_of_the_bound_molecule_e": -0.02}, "reactions": [{"sort": "loss of its CO to the gas", "equation": "Mo(CO)₆ → Mo(CO)₅* + CO"}, {"sort": "an attack at a lone pair of the inhibitor's O", "equation": "[C₅H₇O₂]* + Mo(CO)₆ → [C₅H₇O₂]Mo(CO)₅* + CO", "outcome": "DFT converged a saddle, which in the learned potential leads from the whole precursor to the products. On the way in between the inhibitors, the potential found no hump that lay above both its own top of the reaction and a level 1.1 eV under the gas.", "values": [{"quantity": "energy of the saddle, from the layer and the gas apart", "eV": {"r²SCAN+rVV10": 0.79, "HSE06-D3(BJ)": 0.76, "optB88-vdW": 0.62, "rev-vdW-DF2": 0.87, "ωB97M-V": 0.76}, "agreement": "The slab's 5 methods with dispersion agree on the sign, and span 0.25 eV, or 32% of r²SCAN+rVV10's value."}, {"quantity": "barrier, from the bound precursor to the saddle", "eV": {"r²SCAN+rVV10": 1.29, "HSE06-D3(BJ)": 1.29, "optB88-vdW": 1.27, "rev-vdW-DF2": 1.25, "ωB97M-V": 1.3}, "agreement": "The slab's 5 methods with dispersion span 0.05 eV, or 4% of r²SCAN+rVV10's value."}, {"quantity": "reaction energy with all the products on the surface, from the layer and the gas apart", "eV": {"r²SCAN+rVV10": 0.32, "HSE06-D3(BJ)": 0.27, "optB88-vdW": 0.13, "rev-vdW-DF2": 0.4, "ωB97M-V": 0.27}, "agreement": "The slab's 5 methods with dispersion agree on the sign, and span 0.27 eV, or 84% of r²SCAN+rVV10's value."}, {"quantity": "reaction energy with its last product in the gas, from the layer and the gas apart", "eV": {"r²SCAN+rVV10": 0.43, "HSE06-D3(BJ)": 0.39, "optB88-vdW": 0.29, "rev-vdW-DF2": 0.48, "ωB97M-V": 0.39}, "agreement": "The slab's 5 methods with dispersion agree on the sign, and span 0.19 eV, or 44% of r²SCAN+rVV10's value."}], "states": [{"state": "the reaction's top", "energy_eV": 0.79, "lengths_Å": {"Mo148–O112": 2.74, "Mo148–C149": 2.92}, "height_of_its_Mo_above_the_undisturbed_layer's_highest_heavy_atom_Å": 1.5, "other_changes_among_the_surface's_own_bonds": "Al74–O78 formed, and Al74–O112 parted", "bonded_neighbours_Å": {"O112": "C110 1.25", "Mo148": "C159 1.93, C151 2.03, C153 2.04, C155 2.05, C157 2.06", "C149": "O150 1.13"}, "bader_charges_e": {"O112": -1.22, "Mo148": 1.47, "C149": 1.17}, "gap_eV": {"r²SCAN+rVV10": 2.47, "HSE06-D3(BJ)": 3.22}, "dipole_e_Å": -0.24}, {"state": "the products on the surface", "energy_eV": 0.32, "lengths_Å": {"Mo148–O112": 2.25, "Mo148–C149": 4.25}, "height_of_its_Mo_above_the_undisturbed_layer's_highest_heavy_atom_Å": 1.1, "other_changes_among_the_surface's_own_bonds": "Al74–O78 formed, and Al74–O112 parted", "bonded_neighbours_Å": {"O112": "C110 1.26, Mo148 2.25", "Mo148": "C159 1.96, C151 2.03, C153 2.04, C155 2.05, C157 2.05, O112 2.25", "C149": "O150 1.13"}, "bader_charges_e": {"O112": -1.26, "Mo148": 1.52, "C149": 1.2}, "gap_eV": {"r²SCAN+rVV10": 2.32, "HSE06-D3(BJ)": 3.1}, "dipole_e_Å": -0.41}, {"state": "the surface without what leaves", "energy_eV": 0.43, "lengths_Å": {"Mo148–O112": 2.24}, "height_of_its_Mo_above_the_undisturbed_layer's_highest_heavy_atom_Å": 1.2, "other_changes_among_the_surface's_own_bonds": "Al74–O78 formed, and Al74–O112 parted", "bonded_neighbours_Å": {"O112": "C110 1.26, Mo148 2.24", "Mo148": "C159 1.96, C151 2.04, C153 2.04, C155 2.04, C157 2.05, O112 2.24"}, "bader_charges_e": {"O112": -1.24, "Mo148": 1.51}, "gap_eV": {"r²SCAN+rVV10": 2.35, "HSE06-D3(BJ)": 3.12}, "dipole_e_Å": -0.41}], "positions_Å": {"the reaction's top": "C110 10.98 2.86 20.19; O112 9.83 3.36 20.13; Mo148 7.79 2.58 21.79; C149 9.24 5.11 21.93; O150 10.14 5.77 22.09; C151 7.01 2.46 19.92; O152 6.44 2.39 18.92; C153 6.36 3.96 22.22; O154 5.47 4.63 22.50; C155 9.03 0.96 21.53; O156 9.64 0.00 21.47; C157 8.43 2.69 23.74; O158 8.72 2.70 24.84; C159 6.47 1.28 22.34; O160 5.68 0.50 22.65"}}], "rates": {"celsius": [150, 250, 350], "gas_pressure_Pa": 10, "log10_collisions_with_a_site_per_second": [4.2, 4.2, 4.1], "the_whole_molecule": {"vibrations": "estimated", "entropy_of_adsorption_J_per_mol_K_at_250_C_and_1_bar": -162, "desorption": {"log10_prefactor_per_second_at_250_C": 16.4, "arrhenius_activation_energy_eV_at_250_C": {"r²SCAN+rVV10": 0.39, "optB88-vdW": 0.54, "HSE06-D3(BJ)": 0.42, "ωB97M-V": 0.43}, "log10_rate_constant_per_second": {"r²SCAN+rVV10": [11.8, 12.7, "at once"], "rev-vdW-DF2": ["at once", "at once", "at once"], "optB88-vdW": [10.0, 11.2, 12.0], "HSE06-D3(BJ)": [11.4, 12.4, 13.0], "ωB97M-V": [11.3, 12.3, 13.0]}}, "log10_share_of_sites_taken_if_it_did_not_react": {"r²SCAN+rVV10": [-7.6, -8.5, -9.2], "rev-vdW-DF2": [-9.0, -9.7, -10.1], "optB88-vdW": [-5.8, -7.1, -7.9], "HSE06-D3(BJ)": [-7.2, -8.2, -8.9], "ωB97M-V": [-7.1, -8.2, -8.8], "spread": [3.2, 2.6, 2.2]}}, "reactions": [{"equation": "Mo(CO)₆ → Mo(CO)₅* + CO"}, {"equation": "[C₅H₇O₂]* + Mo(CO)₆ → [C₅H₇O₂]Mo(CO)₅* + CO, where the inhibitor's group is in square brackets", "vibrations": "calculated and estimated", "over_its_transition_state_from_the_bound_molecule": {"log10_prefactor_per_second_at_250_C": 13.3, "arrhenius_activation_energy_eV_at_250_C": {"r²SCAN+rVV10": 1.27, "rev-vdW-DF2": 1.23, "optB88-vdW": 1.25, "HSE06-D3(BJ)": 1.26, "ωB97M-V": 1.27}, "log10_rate_constant_per_second": {"r²SCAN+rVV10": [-1.8, 1.1, 3.0], "rev-vdW-DF2": [-1.3, 1.5, 3.4], "optB88-vdW": [-1.6, 1.3, 3.2], "HSE06-D3(BJ)": [-1.8, 1.1, 3.1], "ωB97M-V": [-1.9, 1.0, 3.0], "spread": [0.6, 0.5, 0.4]}}, "log10_reverse_rate_constant_per_second": {"r²SCAN+rVV10": [7.4, 8.5, 9.2], "rev-vdW-DF2": [7.4, 8.5, 9.2], "optB88-vdW": [7.2, 8.3, 9.0], "HSE06-D3(BJ)": [7.2, 8.3, 9.0], "ωB97M-V": [7.2, 8.3, 9.0], "spread": [0.2, 0.2, 0.2]}, "desorption_of_its_by_product": "at once", "log10_chance_that_a_colliding_molecule_reacts_before_it_leaves": {"r²SCAN+rVV10": [-13.6, -11.6, -10.2], "rev-vdW-DF2": [-14.5, -12.4, -10.9], "optB88-vdW": [-11.5, -10.0, -8.9], "HSE06-D3(BJ)": [-13.2, -11.3, -10.0], "ωB97M-V": [-13.2, -11.3, -10.0], "spread": [3.0, 2.4, 2.0]}, "log10_rate_per_site_per_second_if_it_were_the_only_reaction": {"r²SCAN+rVV10": [-9.4, -7.5, -6.1], "rev-vdW-DF2": [-10.3, -8.2, -6.8], "optB88-vdW": [-7.4, -5.8, -4.7], "HSE06-D3(BJ)": [-9.0, -7.1, -5.8], "ωB97M-V": [-9.0, -7.1, -5.9], "spread": [2.9, 2.4, 2.1]}}]}}, "run_times": ["annealing of the layer with the learned potential PET-MAD and D3(BJ), 2 runs (147 to 159 atoms): 314 to 582 s each on 16 vCPUs (AMD EPYC, Intel Xeon).", "search for the precursor's poses on the layer with the learned potential PET-MAD and D3(BJ), 2 runs (160 to 172 atoms): 1,074 to 1,251 s each on 16 vCPUs (AMD EPYC).", "search for the precursor's reaction in the layer with the learned potential PET-MAD and D3(BJ), 4 runs (160 to 172 atoms): 3,153 to 4,486 s each on 16 vCPUs (AMD EPYC).", "r²SCAN+rVV10 relaxation of a molecule in the DFT code, with the learned potential PET-MAD choosing the steps, 2 runs (2 to 13 atoms): 14 to 85 s each on 8 vCPUs (AMD EPYC).", "r²SCAN+rVV10 single point of a molecule in the DFT code, with a search for lower electronic states, 2 runs (2 to 13 atoms): 18 to 46 s each on 8 vCPUs (AMD EPYC).", "r²SCAN+rVV10 relaxation, with the learned potential PET-MAD choosing the steps, 22 runs (147 to 172 atoms): 28 to 143 s each on 16 vCPUs (AMD EPYC, Intel Xeon).", "anneals by molecular dynamics, and relaxations with a learned potential, and not DFT, 6 runs (160 to 172 atoms): 146 to 219 s each on one shared H100.", "r²SCAN+rVV10 single point, with a search for lower electronic states, 18 runs (147 to 172 atoms): 73 to 200 s each on 16 vCPUs (AMD EPYC, Intel Xeon).", "r²SCAN+rVV10 search for a saddle in the DFT code, with the learned potential PET-MAD choosing the steps, 6 runs (160 to 172 atoms): 160 to 263 s each on 16 vCPUs (AMD EPYC, Intel Xeon).", "rev-vdW-DF2 single point, with a search for lower electronic states, 4 runs (147 to 172 atoms): 48 to 68 s each on 16 vCPUs (AMD EPYC).", "optB88-vdW single point, with a search for lower electronic states, 4 runs (147 to 172 atoms): 43 to 66 s each on 16 vCPUs (AMD EPYC, Intel Xeon).", "HSE06-D3(BJ) single point, with a search for lower electronic states (159 atoms): 14 s on one H200.", "ωB97M-V single point, with a search for lower electronic states (159 atoms): 25 s on one H200.", "rev-vdW-DF2 single point of a molecule in the DFT code, with a search for lower electronic states, 2 runs (2 to 13 atoms): 12 to 25 s each on 8 vCPUs (AMD EPYC).", "optB88-vdW single point of a molecule in the DFT code, with a search for lower electronic states, 2 runs (2 to 13 atoms): 10 to 25 s each on 8 vCPUs (AMD EPYC).", "HSE06-D3(BJ) single point of a molecule in the DFT code, with a search for lower electronic states (13 atoms): 9 s on one H200.", "ωB97M-V single point of a molecule in the DFT code, with a search for lower electronic states (13 atoms): 17 s on one H200.", "HSE06-D3(BJ) single point of a molecule in the DFT code, with a search for lower electronic states (2 atoms): 11 s on 8 vCPUs (AMD EPYC).", "ωB97M-V single point of a molecule in the DFT code, with a search for lower electronic states (2 atoms): 28 s on 8 vCPUs (AMD EPYC).", "rev-vdW-DF2 single points on 7 structures in the DFT code, with a search for lower electronic states, 2 runs (160 to 172 atoms): 509 to 520 s each on 16 vCPUs (AMD EPYC).", "optB88-vdW single points on 7 structures in the DFT code, with a search for lower electronic states, 2 runs (160 to 172 atoms): 373 to 495 s each on 16 vCPUs (AMD EPYC, Intel Xeon).", "HSE06-D3(BJ) single points on 7 structures in the DFT code, with a search for lower electronic states (172 atoms): 90 s on one H200.", "ωB97M-V single points on 7 structures in the DFT code, with a search for lower electronic states (172 atoms): 261 s on one H200.", "r²SCAN+rVV10 force constants by finite differences in the DFT code, 5 runs (147 to 172 atoms): 88 to 1,136 s each on 16 vCPUs (AMD EPYC).", "r²SCAN+rVV10 force constants by finite differences in the DFT code (13 atoms): 432 s on 8 vCPUs (AMD EPYC).", "HSE06-D3(BJ) single point, with a search for lower electronic states (147 atoms): 17 s on one H100.", "ωB97M-V single point, with a search for lower electronic states (147 atoms): 27 s on one H100.", "HSE06-D3(BJ) single points on 7 structures in the DFT code, with a search for lower electronic states (160 atoms): 107 s on one H100.", "ωB97M-V single points on 7 structures in the DFT code, with a search for lower electronic states (160 atoms): 6,574 s on 16 vCPUs (AMD EPYC).", "HSE06-D3(BJ) single point, with a search for lower electronic states, 2 runs (172 atoms): 186 to 187 s each on 16 vCPUs (AMD EPYC).", "ωB97M-V single point, with a search for lower electronic states, 2 runs (172 atoms): 853 to 1,060 s each on 16 vCPUs (AMD EPYC, Intel Xeon)."]}